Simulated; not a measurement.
{"formula": "ZrV2Al4", "space_group": "I4/mmm", "property": "plasma frequency and Fermi velocity", "method": {"name": "r²SCAN", "program": "The DFT code and BoltzTraP2 26.3.1", "known_error": "In our tests on 28 metals, its plasma frequencies missed the measured ones by 13% in the median and were mostly too high, most of all in the magnets Fe and FeSn, at 1.7 and 2.6 times the measured."}, "notes": ["BoltzTraP2 interpolated the bands from 594 irreducible k-points. The sums over the Fermi surface are at 300 K, without spin–orbit coupling. The plasma frequency is Drude's, unscreened. All electrons are taken to have one mean free path λ, which isn't calculated. Correlations that make electrons heavier are left out.", "These are the figures of the magnetic order that is given, and can change much with that order."], "caution": "The crystal's structure or ground state is in some doubt; see the notes after the results.", "structure": {"cell": {"a": 6.582, "c": 5.178}, "sites": [["Zr", "2a", 0, 0, 0], ["V", "4d", 0, 0.5, 0.25], ["Al", "8h", 0.3028, 0.3028, 0]], "relaxed_in": "r²SCAN", "starting_structure": "a calculated one, made by putting other elements into a structure from the Materials Project or the Crystallography Open Database and relaxing it with the learned potential PET-OMat"}, "values": {"plasma_frequency_eV": 1.95, "rms_fermi_velocity_1e5_m_per_s": 3.14, "resistivity_times_mean_free_path_1e-16_ohm_m2": 43.2, "lowest_plasma_frequency_eV": 1.51, "highest_plasma_frequency_eV": 2.14, "resistivity_times_mean_free_path_along_best_axis_1e-16_ohm_m2": 35.4, "resistivity_times_mean_free_path_along_worst_axis_1e-16_ohm_m2": 77.1}, "ground_state": {"method": "r²SCAN", "program": "dft", "energy_above_hull_meV_per_atom": 0, "magnetic_order": "antiferromagnetic"}, "notes_on_the_results": {"notes": ["The plasma frequency is 2.14 eV in the ab plane and 1.51 along c, with a root mean square of 1.95. On their own k-mesh, these sums have 0.24 states per eV and atom at the Fermi level.", "The resistivity times λ is 35.4 × 10⁻¹⁶ Ω m² in the ab plane and 77.1 along c, with a harmonic mean of 43.2.", "The remaining notes are on the crystal's structure and ground state.", "Only some starts reach its moments, and DFT often gives such a metal moments that the real one lacks, so this one's may not be real."]}, "run_times": {"this_property": ["r²SCAN single point with band energies, 7 runs (14 atoms, 384 k-points, spin-polarised): from 12 s (bands at 42 k-points) to 46 s (bands at 594 k-points) on 16 vCPUs (AMD EPYC), summing to 3.3 min.", "BoltzTraP2, band interpolation and Boltzmann transport, 4 runs (14 atoms, 14 bands): from 4 s (100 irreducible k-points) to 12 s (594 irreducible k-points) on 4 vCPUs (AMD EPYC), summing to 25 s.", "Together these used 54 vCPU-minutes."]}}